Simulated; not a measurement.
{"series": "Reduction of V(IV) with only water's ligands, at a net charge of q, to V(III), with no proton", "what_changes": "the net charge q, by protons", "about": "These values are gathered from the members' own records, and the series may have further members that aren't given here. A pair of members is compared in the methods that have both. The methods disagree on it if two put it in opposite orders, each by more than any stated margin, and it's otherwise too close to tell if one is within that margin. Signs are counted likewise. A percentage is null where the mean size is within the margin. Agreement between methods doesn't show that they're right.", "quantities": [{"quantity": "standard potential against the hydrogen electrode, in V, with 12 outer waters", "methods_and_checks": ["Single points in def2-TZVPD and SMD water, with any CCSD(T) in a local approximation (DLPNO) and near its basis limit, on B3LYP-D4's structures and vibrations of the lowest forms that a learned potential proposed, at 25 °C. Any CCSD(T) has ωB97M-V's outer waters. All methods share their arrangements, which scatter by about 6 kJ/mol a solute, so small differences between members may be chance. Against 76 potentials that were measured, or follow from measured constants, ωB97M-V's values with 12 outer waters were 0.20 V off on average (34% of their mean size), with a mean error of +0.12. The other methods' average misses were: PBE0-D3(BJ) 0.19, r²SCAN-D4 0.31, CCSD(T) 0.08 (on 12). Between like-charged cases that differ only in the ion or the ligand, the 104 changes were off by 35% of their measured mean size, and 96% of the 83 of 0.2 V or more had the right sign. Within one oxidation state, the 46 changes were off by 14% of their measured mean size, and 100% of the 35 of 0.2 V or more had the right sign. The check of ωB97M-V, whose marks were 0.3 V, 50% and 85%, was passed."], "members": [{"member": "q = +2", "note": "[VO(H₂O)₅]²⁺ + e⁻ ⇌ [V(OH)₂(H₂O)₄]⁺. Its record lists a doubt.", "ωB97M-V": 0.44, "PBE0-D3(BJ)": 0.43, "r²SCAN-D4": 0.05}, {"member": "q = +1", "note": "[VO(OH)(H₂O)₄]⁺ + e⁻ ⇌ [V(OH)₃(H₂O)₃].", "ωB97M-V": 0.25, "PBE0-D3(BJ)": 0.24, "r²SCAN-D4": -0.16}], "agreement": {"margin": 0.05, "all methods": {"on_each_member's_sign": {"agree": 0, "disagree": 1, "too_close_to_tell": 1}, "on_each_pair's_order": {"agree": 1, "disagree": 0}}, "PBE0-D3(BJ) against ωB97M-V": {"on_each_member's_sign": {"agree": 2, "disagree": 0}, "on_each_pair's_order": {"agree": 1, "disagree": 0}, "mean_difference": -0.01, "mean_absolute_difference_as_percent_of_the_mean_size": 2.9, "mean_absolute_difference_in_changes_between_members_as_percent_of_their_mean_size": 0.0}, "r²SCAN-D4 against ωB97M-V": {"on_each_member's_sign": {"agree": 0, "disagree": 1, "too_close_to_tell": 1}, "on_each_pair's_order": {"agree": 1, "disagree": 0}, "mean_difference": -0.4, "mean_absolute_difference_as_percent_of_the_mean_size": 115.9, "mean_absolute_difference_in_changes_between_members_as_percent_of_their_mean_size": 10.5}}}, {"quantity": "standard potential against the hydrogen electrode, in V, with no outer waters", "methods_and_checks": ["Single points in def2-TZVPD and SMD water, with any CCSD(T) in a local approximation (DLPNO) and near its basis limit, on B3LYP-D4's structures and vibrations of the lowest forms that a learned potential proposed, at 25 °C. Each species' form was chosen by ωB97M-V, allowing for outer waters, and so needn't be its lowest without them, or in another method. Against 76 potentials that were measured, or follow from measured constants, ωB97M-V's values with no outer waters were 0.47 V off on average (83% of their mean size), with a mean error of +0.43. The other methods' average misses were: PBE0-D3(BJ) 0.36, r²SCAN-D4 0.27, LC-ωPBE-D3(BJ) 0.44, CCSD(T) 0.29 (on 12). Between like-charged cases that differ only in the ion or the ligand, the 104 changes were off by 29% of their measured mean size, and 99% of the 83 of 0.2 V or more had the right sign. Within one oxidation state, the 46 changes were off by 18% of their measured mean size, and 100% of the 35 of 0.2 V or more had the right sign. The check of ωB97M-V, whose marks were 0.3 V, 50% and 85%, was missed."], "members": [{"member": "q = +2", "note": "[VO(H₂O)₅]²⁺ + e⁻ ⇌ [V(OH)₂(H₂O)₄]⁺. Its record lists a doubt.", "ωB97M-V": 0.68, "PBE0-D3(BJ)": 0.47, "r²SCAN-D4": 0.15, "LC-ωPBE-D3(BJ)": 0.49}, {"member": "q = +1", "note": "[VO(OH)(H₂O)₄]⁺ + e⁻ ⇌ [V(OH)₃(H₂O)₃].", "ωB97M-V": 0.22, "PBE0-D3(BJ)": -0.04, "r²SCAN-D4": -0.39, "LC-ωPBE-D3(BJ)": 0.02}], "agreement": {"margin": 0.05, "all methods": {"on_each_member's_sign": {"agree": 1, "disagree": 1}, "on_each_pair's_order": {"agree": 1, "disagree": 0}}, "PBE0-D3(BJ) against ωB97M-V": {"on_each_member's_sign": {"agree": 1, "disagree": 0, "too_close_to_tell": 1}, "on_each_pair's_order": {"agree": 1, "disagree": 0}, "mean_difference": -0.235, "mean_absolute_difference_as_percent_of_the_mean_size": 52.2, "mean_absolute_difference_in_changes_between_members_as_percent_of_their_mean_size": 10.9}, "r²SCAN-D4 against ωB97M-V": {"on_each_member's_sign": {"agree": 1, "disagree": 1}, "on_each_pair's_order": {"agree": 1, "disagree": 0}, "mean_difference": -0.57, "mean_absolute_difference_as_percent_of_the_mean_size": 126.7, "mean_absolute_difference_in_changes_between_members_as_percent_of_their_mean_size": 17.4}, "LC-ωPBE-D3(BJ) against ωB97M-V": {"on_each_member's_sign": {"agree": 1, "disagree": 0, "too_close_to_tell": 1}, "on_each_pair's_order": {"agree": 1, "disagree": 0}, "mean_difference": -0.195, "mean_absolute_difference_as_percent_of_the_mean_size": 43.3, "mean_absolute_difference_in_changes_between_members_as_percent_of_their_mean_size": 2.2}}}]}